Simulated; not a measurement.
{"formula": "Tl2Y2Te3Se", "space_group": "P3m1", "property": "refractive index and optical absorption", "method": {"name": "r²SCAN+rVV10 by independent particles, moved to HSE06's gap, without excitons, local fields, phonons or spin–orbit coupling", "program": "dft", "known_error": "In our tests on 54 crystals with direct gaps over 1.2 eV, it missed the refractive index measured below the gap by 3% on average, while Abbe numbers were about a quarter too high, and absorption near the edge was often only half the measured."}, "notes": ["If p, d or f levels of Tl and Te form a band edge, spin–orbit coupling mixes them, which can brighten a weak or forbidden transition, though not one that parity forbids, and can shrink the spread between polarisations.", "The onsets share the error of HSE06's gap. In our tests on 56 compounds of Tl, Pb or Bi, HSE06 without spin–orbit coupling missed the measured gap by 0.5 eV on average, and was usually too wide.", "The remaining notes are on the crystal's structure and ground state.", "Without spin–orbit coupling, a narrow gap in r²SCAN+rVV10 of a compound of Sb, Te, Hg or Tl can be too wide as well as too narrow.", "With spin–orbit coupling a gap in r²SCAN+rVV10 is usually too narrow, so it needn't be nearer the real one than the gap without."], "caution": "Some of these results are doubtful; see the notes after them.", "values": {"refractive_index_at_long_wavelengths": 2.9, "electronic_permittivity": 8.38, "refractive_index_at_589_nm": 3.27, "refractive_index_at_589_nm_by_polarisation": {"across c": 3.23, "along c": 3.35}, "birefringence_at_long_wavelengths": 0.111, "birefringence_at_589_nm": 0.117, "abbe_number": null, "onset_of_direct_absorption_at_1_per_μm_eV": 2.76, "onset_above_band_gap_eV": 1.48, "onset_of_direct_absorption_at_10_per_μm_eV": 2.96, "direct_absorption_at_589_nm_per_μm": 0, "efficiency_of_an_ideal_solar_cell_0.5_μm_thick_by_direct_absorption_percent": 3.8}, "structure": {"cell": {"a": 4.323, "c": 16.154}, "sites": [["Tl", "1a", 0, 0, 0], ["Tl", "1b", "1/3", "2/3", 0.4872], ["Y", "1c", "2/3", "1/3", 0.231], ["Y", "1c", "2/3", "1/3", 0.7451], ["Te", "1a", 0, 0, 0.3436], ["Te", "1a", 0, 0, 0.6352], ["Te", "1b", "1/3", "2/3", 0.8565], ["Se", "1b", "1/3", "2/3", 0.1401]], "relaxed_in": "r²SCAN+rVV10", "starting_structure": "a calculated one from the Open Quantum Materials Database"}, "ground_state": {"method": "r²SCAN+rVV10", "program": "dft", "energy_above_hull_meV_per_atom": 15, "magnetic_order": "none"}, "notes_on_the_results": {"notes": ["Every transition is moved up by 0.38 eV, which makes the least direct gap 2.31 eV, as in HSE06. The band gap in HSE06 is 1.27 eV, and without phonons nothing is absorbed between the two.", "The transition across r²SCAN+rVV10's least direct gap, at Γ, is forbidden or nearly so: its Kane energy 2|p|²/m is under 0.01 eV. The first transition at that point whose mean Kane energy is 1 eV or more lies 0.63 eV higher.", "Direct absorption that is under 1 per μm, but can still matter in a thick piece, begins at the least direct gap of 2.31 eV.", "Some polarisation reaches 1 per μm at 2.64 eV, and at 2.78 eV all of them do, a spread of 0.14 eV. By axis, it is first reached at 2.78 eV across c and 2.64 eV along c.", "Up to 9 eV, the mean ε₂, smoothed by 0.1 eV, has peaks of 18 at 4.8 eV and 3.4 at 7.9 eV.", "The mean index rises by 0.4263 from 656 to 486 nm, for an Abbe number of 5.3, which doesn't count, since the crystal absorbs at or near those wavelengths.", "Sunlight (AM1.5G) offers 36.6 mA/cm² above the band gap of 1.27 eV, of which a film 500 nm thick on a mirror, with no reflection at its front, absorbs 4.4 by direct transitions. With only the radiative loss of a perfect absorber with that gap, a film's efficiency would be 3.8%. With so indirect a gap a real film also absorbs with a phonon's help, as silicon does, and could be far more efficient.", "Spin–orbit coupling, which is left out, narrows the least direct gap by 0.20 eV, and may move the onsets by as much."]}, "run_times": {"this_property": ["HSE06 single point with band energies (8 atoms, 98 k-points, bands at 4 k-points): 45 s on 16 vCPUs (AMD EPYC).", "r²SCAN+rVV10 single point with independent-particle optics (8 atoms, 98 k-points, 112 bands, k·p interpolation between the k-points): 64 s on 4 vCPUs (Intel Xeon).", "r²SCAN+rVV10 single point with independent-particle optics (8 atoms, 98 k-points, 1 k-point for the optics, 27 empty bands): 31 s on 4 vCPUs (Intel Xeon).", "Together these used 18 vCPU-minutes."]}}